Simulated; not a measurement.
{"formula": "Sc4NiRh2Au", "space_group": "R-3m", "property": "Mössbauer parameters", "of": {"nucleus": "197Au"}, "method": {"name": "r²SCAN", "program": "dft", "known_error": "Those of linear gold(I) were 11 to 38% too small, and those of square-planar gold(III) up to 1.9 mm/s off, most of all where the measured one is near zero."}, "notes": ["Spin–orbit coupling is left out, which can move the gradients at and beside Au. In our tests it moved some heavy elements' by next to nothing, and Bi's in Bi₂Se₃ by over half.", "The line was fitted to shifts from −1.47 to +2.45 mm/s, so one outside that range may be further off."], "values": {"sites": {"Au": {"isomer_shift_mm_per_s": null, "quadrupole_splitting_mm_per_s": -0.23, "Vzz_1e21_V_per_m2": -2.15, "asymmetry": 0, "Vzz_axis": "along c (towards a neighbouring Sc)"}}}, "structure": {"cell": {"a": 4.587, "c": 22.513}, "sites": [["Sc", "6c", 0, 0, 0.1206], ["Sc", "6c", 0, 0, 0.3716], ["Ni", "3a", 0, 0, 0], ["Rh", "6c", 0, 0, 0.2511], ["Au", "3b", 0, 0, 0.5]], "relaxed_in": "r²SCAN", "starting_structure": "a calculated one from the Alexandria database"}, "ground_state": {"method": "r²SCAN", "program": "dft", "energy_above_hull_meV_per_atom": 49, "magnetic_order": "none"}, "notes_on_the_results": {"notes": ["The parameters are for atoms at rest. Velocities are for the γ ray of 77.3 keV. The splitting has the sign of eQVzz, for the ground level's tabulated quadrupole moment Q of +547 mb (Stone, IAEA, INDC(NDS)-0833, 2021).", "At Au the isomer shift comes out as +5.96 mm/s.", "At Au, a coarser mesh of k-points changes the quadrupole splitting by 0.03 mm/s.", "By Löwdin's projections in the DFT code, Au's d orbitals hold 9.57 electrons, and dxy + dx²−y² − (dxz + dyz)/2 − dz² is 0.00, with z along the axis of Vzz. These counts move charge from anions to cations, so they compare only between sites with like neighbours, and to about 0.03 electron. A positive imbalance makes Vzz more positive, but uneven p orbitals, which aren't counted, often outweigh it.", "The isomer shift is against a source in Pt, from the density at the nucleus by a straight line that is fitted to the measured shifts of 12 sites. It misses those by nearly a fifth of their range, so the shift isn't given as a value."]}, "run_times": {"this_property": ["r²SCAN single point with electric field gradients (8 atoms, 2,916 k-points): 2.1 min on 4 vCPUs (Intel Xeon).", "r²SCAN single point with electric field gradients on a coarser k-mesh as a check (8 atoms, 1,372 k-points): 39 s on 4 vCPUs (Intel Xeon).", "r²SCAN single point (8 atoms, 864 k-points): 37 s on 4 vCPUs (AMD EPYC).", "Together these used 13 vCPU-minutes."]}}